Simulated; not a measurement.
{"formula": "Ba2AlPaO6", "space_group": "Fm-3m", "property": "electric field gradients and quadrupole couplings", "method": {"name": "r²SCAN", "program": "dft", "known_error": "In our tests on 74 crystals, 83 quadrupole couplings of various elements lay typically 10% from the measured ones, and within 25% four times in five, though small ones can be far off."}, "notes": ["The gradients are for atoms at rest. Vzz is the tensor's principal value of largest size. A coupling is the size of eQVzz/h, for the isotope's tabulated quadrupole moment Q (Stone, IAEA, INDC(NDS)-0833, 2021).", "Spin–orbit coupling is left out, which can move the gradients at and beside Pa. In our tests it moved some heavy elements' by next to nothing, and Bi's in Bi₂Se₃ by over half.", "The remaining notes are on the crystal's structure and ground state.", "Few compounds of Pa have been made, so a missing competing phase is likelier than usual.", "Where empty 5f levels set the gap, that in r²SCAN can be far narrower than a hybrid functional's, and we haven't tested it against measurement.", "With spin–orbit coupling a gap in r²SCAN is usually too narrow, so it needn't be nearer the real one than the gap without."], "structure": {"cell": {"a": 8.275}, "sites": [["Ba", "8c", 0.25, 0.25, 0.25], ["Al", "4a", 0, 0, 0], ["Pa", "4b", 0.5, 0.5, 0.5], ["O", "24e", 0.2365, 0, 0]], "relaxed_in": "r²SCAN", "starting_structure": "a calculated one from the Alexandria database"}, "values": {"sites": {"Ba": {"Vzz_1e21_V_per_m2": 0.0}, "Al": {"Vzz_1e21_V_per_m2": 0.0}, "Pa": {"Vzz_1e21_V_per_m2": 0.0}, "O": {"Vzz_1e21_V_per_m2": 1.12, "asymmetry": 0.0, "Vzz_axis": "along ⟨100⟩ (along its bonds to Al and Pa)", "isotope": "17O", "quadrupole_coupling_size_MHz": 0.695, "highest_NQR_line_MHz": 0.209}}}, "ground_state": {"method": "r²SCAN", "program": "dft", "energy_above_hull_meV_per_atom": 12, "magnetic_order": "none"}, "notes_on_the_results": {"notes": ["Among the atoms of O, Vzz lies along 3 different directions.", "By Löwdin's projections, O's p orbital along the axis of Vzz holds 1.60 electrons, and the two across it 1.66 each on average. These counts move charge from anions to cations, so they compare only between sites with like neighbours, and to about 0.03 electron. In our tests an imbalance of under 0.2 electron followed the gradient poorly."]}, "run_times": {"this_property": ["r²SCAN single point with electric field gradients (10 atoms, 7×7×7 k-mesh): 18 s on 4 vCPUs (Intel Xeon).", "r²SCAN single point (10 atoms, 7×7×7 k-mesh): 8 s on 4 vCPUs (Intel Xeon).", "Together these used 1.7 vCPU-minutes."]}}